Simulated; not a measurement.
{"formula": "C9H10N4O3", "space_group": "P-1", "property": "effective masses", "method": {"name": "r²SCAN+rVV10 without spin–orbit coupling or phonons, as the bare bands' conductivity masses, averaged over each edge's carriers at 300 K", "program": "The DFT code and BoltzTraP2 26.3.1"}, "notes": ["A carrier's mass is the harmonic mean over directions.", "The distance to the next band is the least at one k-point, among the states within 0.1 eV of the edge.", "Values are capped at 50 mₑ. A heavier mass is only rough, and the interpolation's noise can make it far too light.", "Coordinates of k are in the reciprocal axes of the conventional cell.", "The remaining notes are on the crystal's structure and ground state.", "In a crystal of molecules, the gap in r²SCAN+rVV10 was typically 35 to 45% narrower than by G₀W₀ in our tests."], "caution": "Some of these results are doubtful; see the notes after them.", "structure": {"cell": {"a": 6.541, "b": 7.155, "c": 11.135, "alpha": 89.52, "beta": 74.79, "gamma": 69.53}, "sites": [["C", "2i", 0.0571, 0.2646, 0.0459], ["C", "2i", 0.09, 0.1962, 0.828], ["C", "2i", 0.1425, 0.7636, 0.1424], ["C", "2i", 0.1765, 0.6947, 0.9257], ["C", "2i", 0.1886, 0.2094, 0.923], ["C", "2i", 0.229, 0.1363, 0.6945], ["C", "2i", 0.2749, 0.712, 0.0198], ["C", "2i", 0.3795, 0.0277, 0.3726], ["C", "2i", 0.429, 0.8182, 0.3959], ["H", "2i", 0.0302, 0.4302, 0.368], ["H", "2i", 0.1328, 0.2776, 0.1199], ["H", "2i", 0.1163, 0.1387, 0.6364], ["H", "2i", 0.1209, 0.8099, 0.4947], ["H", "2i", 0.2198, 0.772, 0.2162], ["H", "2i", 0.2554, 0.5839, 0.7492], ["H", "2i", 0.3414, 0.5841, 0.4612], ["H", "2i", 0.3705, 0.1757, 0.9006], ["H", "2i", 0.4053, 0.8287, 0.7224], ["H", "2i", 0.4561, 0.6796, 0.9948], ["O", "2i", 0.189, 0.3441, 0.3623], ["O", "2i", 0.2411, 0.4642, 0.6347], ["O", "2i", 0.317, 0.6393, 0.8085], ["N", "2i", 0.1763, 0.1579, 0.3939], ["N", "2i", 0.2828, 0.7292, 0.4426], ["N", "2i", 0.3492, 0.2722, 0.6429], ["N", "2i", 0.4186, 0.9467, 0.6725]], "relaxed_in": "r²SCAN+rVV10", "starting_structure": "a measured one from the Crystallography Open Database"}, "values": {"electron_mass_mₑ": 4.3, "electron_masses_by_direction_mₑ": {"at 4° from a": 2.0, "at 7° from the normal to the ac plane": 5.5, "normal to the ab plane": "over 50"}, "electron_density_of_states_mass_mₑ": 5.0, "effective_density_of_conduction_states_at_300_K_per_cm3": 2.8e+20, "conduction_bottom_at": "zone-boundary point k = (0, 0, 0.5)", "distance_to_the_next_conduction_band_eV": 0.17, "hole_mass_mₑ": 10, "hole_masses_by_direction_mₑ": {"at 16° from a": 5.8, "at 12° from the normal to the ab plane": 12, "at 13° from b": 21}, "hole_density_of_states_mass_mₑ": 11, "effective_density_of_valence_states_at_300_K_per_cm3": 8.7e+20, "valence_top_at": "near k = (0.1, 0.32, −0.49)", "distance_to_the_next_valence_band_eV": 0.01}, "ground_state": {"method": "r²SCAN+rVV10", "program": "dft", "energy_above_hull_meV_per_atom": 316, "magnetic_order": "none"}, "notes_on_the_results": {"notes": ["Electrons, whose edge lies at the zone-boundary point k = (0, 0, 0.5): 1.98 mₑ at 4° from a, 5.45 at 7° from the normal to the ac plane and 1700 normal to the ab plane, with a harmonic mean of 4.35. Their density-of-states mass, with all bands and valleys, is 4.97 mₑ. At the edge's own wavevector, the next band lies 0.27 eV higher. Among the states within 0.1 eV of the edge, that vertical distance falls to about 0.17 eV.", "The valence band comes within 0.02 eV of its top at the zone-boundary point k = (0, 0, 0.5) too.", "HSE06 puts the valence top at zone-boundary point k = (0.5, 0, 0), so the holes' masses may differ from these."], "on_the_method": {"known_error": "We have no test on crystals of molecules or on bands as narrow as its electrons' and holes', whose masses depend strongly on the functional, and whose real carriers often hop as small polarons."}}, "run_times": {"this_property": ["r²SCAN+rVV10 single point with band energies, 5 runs (52 atoms, 24 k-points): from 4 s (bands at 1 k-point) to 59 s (bands at 320 k-points) on 16 vCPUs, summing to 3.2 min.", "BoltzTraP2, band interpolation and Boltzmann transport (52 atoms, 7 bands, 341 irreducible k-points): 4 s on 4 vCPUs (AMD EPYC).", "Together these used 52 vCPU-minutes."]}}